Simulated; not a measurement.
{"formula": "Co(BC4N4)2·2H2O", "space_group": "C2", "property": "Bader charges", "method": {"name": "r²SCAN+rVV10, with Bader's analysis of the density", "program": "our DFT code", "known_error": "In our tests on over 100 crystals, our DFT code's and VASP's mean charges of an element differed by 0.01 e in the median, and by about 0.3 e at most, in perchlorates, where our DFT code's match a calculation with all the electrons."}, "notes": ["A Bader charge is not an oxidation state: in a salt it's usually smaller, and in an alloy it also counts how the atoms share the space.", "Our own script averages the atoms' charges, and gives any maximum of the density on a bond between two like atoms of a non-metal or metalloid to those atoms.", "The remaining notes are on the crystal's structure and ground state.", "Without a U, the gap in r²SCAN+rVV10 of a compound with moments on an open d shell can be several times too narrow.", "r²SCAN+rVV10 can choose the wrong magnetic order, or give one to a crystal that really has none."], "caution": "The crystal's structure or ground state is in some doubt; see the notes after the results.", "structure": {"cell": {"a": 15.045, "b": 12.2, "c": 9.134, "beta": 127.35}, "sites": [["Co", "4c", 0.2484, 0, 0.3772], ["B", "2a", 0, 0.714, 0], ["B", "2b", 0, 0.7811, 0.5], ["B", "4c", 0.0376, 0.251, 0.7837], ["C", "4c", 0.0423, 0.1592, 0.2323], ["C", "4c", 0.0428, 0.3422, 0.3624], ["C", "4c", 0.052, 0.6406, 0.9266], ["C", "4c", 0.0543, 0.8535, 0.6787], ["C", "4c", 0.093, 0.7034, 0.5256], ["C", "4c", 0.0938, 0.7931, 0.1566], ["C", "4c", 0.1107, 0.3026, 0.9833], ["C", "4c", 0.113, 0.198, 0.7358], ["O", "4c", 0.2384, 0.0157, 0.1404], ["O", "4c", 0.2472, 0.9945, 0.5963], ["N", "4c", 0.0917, 0.5892, 0.8743], ["N", "4c", 0.096, 0.9025, 0.8132], ["N", "4c", 0.1066, 0.0961, 0.2559], ["N", "4c", 0.1082, 0.4039, 0.4695], ["N", "4c", 0.1574, 0.6421, 0.5445], ["N", "4c", 0.1574, 0.8573, 0.26], ["N", "4c", 0.1608, 0.3412, 0.1277], ["N", "4c", 0.1649, 0.1562, 0.6973], ["H", "4c", 0.1897, 0.9705, 0.0302], ["H", "4c", 0.1984, 0.5392, 0.8568], ["H", "4c", 0.2209, 0.0544, 0.6327], ["H", "4c", 0.2212, 0.4365, 0.3102]], "relaxed_in": "r²SCAN+rVV10", "starting_structure": "a calculated one from the Open Quantum Materials Database"}, "values": {"mean_charges_e": {"Co": 1.51, "B": 2.13, "C": 0.61, "O": -1.27, "N": -1.34, "H": 0.65}, "mean_basin_volumes_Å3": {"Co": 8.8, "B": 2.0, "C": 12.0, "O": 19.3, "N": 21.0, "H": 1.7}}, "ground_state": {"method": "r²SCAN+rVV10", "program": "our DFT code", "energy_above_hull_meV_per_atom": 466, "magnetic_order": "ferromagnetic", "kind_of_order_is_decided_in_this_method": false}, "notes_on_the_results": {"notes": ["The basins leave out 3% of the cell, where the density is under 0.001 electrons per bohr³.", "The remaining notes are on the crystal's structure and ground state.", "The crystal's relaxation began in space group I-42d with 50 atoms in the primitive cell, and didn't keep that symmetry.", "The magnetic order is undecided, since the lowest states are too close to rank with confidence."]}, "run_times": {"this_property": ["Our DFT code, r²SCAN+rVV10 single point with Bader charges (100 atoms, 30 k-points, spin-polarised): 9.3 min on 16 vCPUs (AMD EPYC)."]}}